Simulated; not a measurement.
{"property": "XPS core-level shifts at a defect", "host": "α-Al₂O₃", "formula": "Al2O3", "space_group": "R-3c", "defect": "Ca on a site of Al next to F on a site of O", "symbol": "Ca_Al–F_O(0)", "charge": 0, "series": ["Core-level shifts of F in α-Al₂O₃", "Core-level shifts of Ca in α-Al₂O₃", "Core-level shifts of the host's atoms around a guest on a site of Al next to F on a site of O in α-Al₂O₃"], "method": "Every value is calculated by DFT, and not measured, in the plane-wave PAW program VASP 6.6.1. The cell has 190 sites, on a lattice from r²SCAN in our DFT code, with one mean-value k-point, a cutoff of 410 eV and the PAW files Al_GW, Ca_sv, F and O. The start is the lowest state of this charge in an earlier search of many sites, shapes and spins, in r²SCAN and HSE06. Its relaxation is in the meta-GGA r²SCAN, as a closed shell. That state's bonds, charges and core levels are used to choose at most three atoms, within 5.5 Å of the defect. On that structure, r²SCAN, the screened hybrid HSE06 and the GGA PBEsol give each one's binding energy as the difference of two total energies (ΔSCF), without and with a whole core hole. Its electron leaves the cell, the valence electrons relax, and the atoms and the other core electrons are held. The hole has no spin, and there is no spin–orbit coupling. Such an energy holds a constant of the PAW file, so only its shift is given, from a reference in the same supercell. Our own code aligns each cell with the perfect one by its far atoms' core levels, and takes out the potential of a charged defect's images, as Kumagai and Oba's point charges (Phys. Rev. B 89, 195205) in the crystal's calculated static permittivity. Bader charges are from critic2, with the smooth valence density summed in the whole density's basins, so they can differ from all-electron ones. The warm-ups start from neutral atoms' density, which in a charged cell draws a harmless warning from VASP's mixer (BRMIX).", "definitions": "A positive shift is to a higher binding energy. It's that between two peaks of one sample, with one Fermi level, in the limit of few defects. A defect that moves the Fermi level also moves all the peaks together, which isn't counted. A charged defect's own potential is counted, with no screening by free carriers or by a nearby defect of the other sign. The initial-state part is from the Kohn–Sham core level in the ground state, and the screening part is the rest, which is negative where the electrons screen the hole better than at the reference. The final state is the one that an SCF with a closed shell reached, and there are no satellites, widths or intensities. Few atoms lie beside a dilute defect, so a shift doesn't show that its peak could be seen. A small v is a vacancy.", "lab_check": "This method missed its lab check, whose mark was a mean miss of 25%. On 36 shifts of a host's atom with one or two known bonds changed, r²SCAN's mean miss was 0.63 eV, or 56% of the measured shifts' mean size (59% in HSE06 and 52% in PBEsol). Of the 34 that were measured at 0.3 eV or more, it gave 33 the right sign and 1 almost no shift, but it gave the smaller shift of Si–H in silicon the wrong sign. All are lines of O, C, Si, Ge or As, so no metal's line was checked, and none was measured at a lone defect in a bulk crystal. They are of the same bond at a surface, at an interface or in a film, where its strain, screening and charge differ. Our shift was too large in 13 of the 14 where our defect was charged (mostly O–H), and too small in 15 of the 22 where it was neutral. On 6 shifts between two forms of a guest, mostly in heavily doped or implanted samples, r²SCAN's mean miss was 2.55 eV (89%), with every sign right. Most of that miss is from two shifts in SiO₂ between forms of opposite charge, which it made about 2.5 times too large.", "known_error": "In our tests in r²SCAN, a cell about twice as large moved 35 shifts at 16 charged defects by a mean 0.02 eV (1.5% of their mean size) and at most 0.08, and 12 shifts at 6 neutral ones by a mean 0.04 eV (6%) and at most 0.15, at a deep defect in silicon. A cutoff of 600 eV with harder PAW files for the light elements moved 20 shifts by a mean 0.01 eV (0.7%). Like atoms' core levels in the perfect cells differ by up to 0.04 eV, and mostly by under 0.01, so a shift of under 0.1 eV means little. Searching 61 defects again, with three times the random moves, found a lower state at 7 of their 183 stable charges (4%).", "lines": [{"line": "F 1s", "atom": "F1", "which": "the defect's own F", "neighbours_in_r²SCAN": "3 Al at 1.83 to 2.17 Å, 1 Ca at 2.09 Å and 1 O at 2.34 Å", "Bader_charge_in_r²SCAN_e": -0.91, "against": "the line of F_O(+1) in the same crystal", "shift_eV": {"r²SCAN": -0.36, "HSE06": -0.32, "PBEsol": -0.33}, "agreement_between_methods": "The three methods agree on the sign. They span 0.04 eV, or 12% of their mean size.", "parts_in_r²SCAN_eV": {"initial_state": -0.58, "screening": 0.22}, "alignment_and_images_included_in_r²SCAN_eV": -0.32, "reference_sites_in_r²SCAN": [{"neighbours": "4 Al at 1.94 to 2.18 Å", "Bader_charge_e": -0.94}]}, {"line": "Ca 2p", "atom": "Ca2", "which": "the defect's own Ca", "neighbours_in_r²SCAN": "5 O at 2.06 to 2.28 Å and 1 F at 2.09 Å", "Bader_charge_in_r²SCAN_e": 1.51, "against": "the line of Ca_Al(-1) in the same crystal", "shift_eV": {"r²SCAN": 0.99, "HSE06": 0.99, "PBEsol": 0.94}, "agreement_between_methods": "The three methods agree on the sign. They span 0.05 eV, or 5% of their mean size.", "parts_in_r²SCAN_eV": {"initial_state": 0.95, "screening": 0.04}, "alignment_and_images_included_in_r²SCAN_eV": 0.35, "reference_sites_in_r²SCAN": [{"neighbours": "6 O at 2.08 to 2.29 Å", "Bader_charge_e": 1.49}]}, {"line": "O 1s", "atom": "O5", "which": "the O whose bonds the defect changes most, or one of several such, which is on or near a site of its own, 2.1 Å from the nearest part of the defect", "neighbours_in_r²SCAN": "3 Al at 1.78 to 1.92 Å and 1 Ca at 2.06 Å", "Bader_charge_in_r²SCAN_e": -1.62, "against": "the line of O in the perfect crystal", "shift_eV": {"r²SCAN": -0.72, "HSE06": -0.7, "PBEsol": -0.67}, "agreement_between_methods": "The three methods agree on the sign. They span 0.05 eV, or 7% of their mean size.", "parts_in_r²SCAN_eV": {"initial_state": -0.82, "screening": 0.1}, "alignment_and_images_included_in_r²SCAN_eV": 0.02, "reference_sites_in_r²SCAN": [{"neighbours": "4 Al at 1.86 to 1.97 Å", "Bader_charge_e": -1.67}]}], "structure_in_r²SCAN": {"shape": "One F lies 0.35 Å from a 4-fold site of O, with 3 Al at 1.83 to 2.17 Å, 1 Ca at 2.09 Å and 1 O at 2.34 Å. One Ca lies on a 6-fold site of Al, with 5 O at 2.06 to 2.28 Å and 1 F at 2.09 Å. Those two atoms are 2.09 Å apart.", "largest_force_eV_per_Å": 0.02, "triplet_above_the_closed_shell_at_this_structure_and_k_point_eV": 7.36, "nearest_and_most_shifted_atoms": {"columns": "atom, x, y and z (Å from the defect's middle), Bader charge (e), and initial-state shift (eV; Al 2p, Ca 2p, F 1s and O 1s) from its own site in the perfect crystal, or for one of the defect's own atoms from its reference", "rows": ["F1 -0.495 0.859 -0.334 -0.91 -0.58", "Ca2 0.495 -0.859 0.334 +1.51 +0.95", "Al3 0.595 2.049 -1.196 +2.51 +0.35", "Al4 -1.953 0.580 -1.631 +2.51 +0.46", "O5 -0.370 -2.622 -0.299 -1.62 -0.82", "O6 2.465 -0.714 -0.302 -1.62 -0.80", "Al7 -1.994 0.539 1.197 +2.50 +0.33", "O8 1.228 -2.199 2.003 -1.63 -0.62", "O9 1.305 0.471 1.993 -1.64 -0.60", "O10 -1.054 -0.782 2.006 -1.64 -0.42", "O11 -2.637 1.793 -0.246 -1.67 +0.16", "O12 -0.954 1.926 -2.444 -1.67 +0.16", "O13 -2.542 -0.693 -0.229 -1.67 +0.42", "O14 -0.219 3.415 -0.277 -1.67 +0.13", "O15 -1.146 2.007 1.893 -1.67 +0.20", "O16 1.232 0.647 -2.372 -1.68 +0.25"]}, "references": {"Ca_Al(-1)": "One Ca lies on a 6-fold site of Al, with 6 O at 2.08 to 2.29 Å.", "F_O(+1)": "One F lies on a 4-fold site of O, with 4 Al at 1.94 to 2.18 Å."}, "primitive_cell_Å": ["-4.7596 0.0000 0.0000", "2.3798 -4.1219 0.0000", "-2.3798 1.3740 4.3321"], "supercell_matrix": [[-2, -3, -1], [0, 2, -1], [3, 0, -1]], "nearest_image_Å": 12.7}, "run_times": ["r²SCAN relaxation in VASP, with core levels and a triplet's single point, 3 runs (190 atoms): 535 to 878 s each on 16 vCPUs (AMD EPYC, Intel Xeon).", "r²SCAN relaxation of the perfect cell in VASP, with core levels and Bader charges (190 atoms): 284 s on 16 vCPUs (AMD EPYC).", "r²SCAN single point in VASP, and its Bader charges in critic2, 4 runs (190 atoms): 166 to 226 s each on 16 vCPUs (AMD EPYC, Intel Xeon).", "r²SCAN single points without a core hole and with each, in VASP, from a semilocal warm-up, 4 runs (190 atoms): 305 to 885 s each on 16 vCPUs (AMD EPYC).", "HSE06 single point without a core hole, in VASP, from a semilocal warm-up, 4 runs (190 atoms): 817 to 1,023 s each on 16 vCPUs (AMD EPYC, Intel Xeon).", "HSE06 single point with a core hole, in VASP, from a semilocal warm-up, 6 runs (190 atoms): 978 to 1,294 s each on 16 vCPUs (AMD EPYC, Intel Xeon).", "PBEsol single points without a core hole and with each, in VASP, from a semilocal warm-up, 4 runs (190 atoms): 228 to 568 s each on 16 vCPUs (AMD EPYC, Intel Xeon).", "PBEsol single point without a core hole, in VASP, from a semilocal warm-up (190 atoms): 63 s on 16 vCPUs (Intel Xeon)."]}